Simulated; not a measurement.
{"title": "The resistivity that dilute C adds to NbSi2", "method": "Plane-wave PAW DFT in our DFT code, at 570 eV with a Fermi–Dirac smearing of 0.1 eV. In a small cell of 72 sites, r²SCAN relaxed each defect from one or more shaken starts with no symmetry, and the lowest end was searched for lower electronic and magnetic states in each functional but LAK, which is run without spin, and only where r²SCAN finds no moment. A moment that gains under 0.01 eV is dropped. That form, and up to two within 0.2 eV of it, were then relaxed with their symmetry held in a large cell of 243 sites at the crystal's own lattice, which chose between them. The resistivity is that of a lone defect in the infinite metal, to all orders in the large cell's self-consistent potential (on 3×3×3 k-points), and is averaged over its equivalent sites and orientations. One at.% is one defect for each 100 of the crystal's atoms. At the Nb site and the Si site, a separate search in that small cell began with the guest in holes beside the empty site, or in the place of an unlike neighbour that had moved onto it. A few of its lowest new ends were further starts, and were ranked in the large cell too. One is taken if it's lower by about 0.02 eV or more. At the Si site, a lower form of another sort, with the guest well off that site or a host atom off its own, is given separately, as a pair. Its gain is from the final runs, while the energies of the next lowest ends are the relaxations', so the two can differ. PBEsol, RPBE and LAK take the same structure, scaled to their own volume of the crystal. It's the cold, dilute limit, with no phonons, clusters or Kondo effect, and with no spin–orbit coupling unless that is named.", "our tests": "In our r²SCAN tests on about ten symmetric defects in six good metals, a denser mesh or a smearing of 0.04 eV changed the resistivity by at most 2%, and a cell of half the size by at most 4% (or 5% for one very weak scatterer). On 28 impurities' places, about twice as many fresh starts of the same kinds found nothing lower by more than about 0.01 eV, but other kinds of start often did. The functionals' spread is no bound on the error. Every guest between the sites also had a separate search, which began with it in a host atom's place. That found a lower form for about one in twelve, all in compounds, and their records give that form or tell of it. About half of all the guests between the sites also had a wider search in VASP, which led to a form lower than ours for about 4% of them, so some of the rest probably have one too. Where H, B, C, N, O, F, P, S, Cl or Ar stands for a host atom, it was also searched from farther off that site. That found a lower form or pair at about one site in five, as their records say. Other guests had that search only in a few roomy hosts. About 600 of the searched sites also had a wider search in VASP, which led to a still lower form or pair at about 4% of them, so some of the rest probably have one too.", "lab check": "This method passed its lab check on elemental metals. The main method differed from the measured residual resistivities of 67 solutes and vacancies, in 12 elemental metals, by 30% on average, where our limit for passing is 35%. The 6 vacancies were off by a factor of 1.6 on average (5 too high), and the 12 solutes in cobalt by a factor of 1.6 on average (11 too low). The worst was a magnetic solute, too low by a factor of 4.9 in r²SCAN, but within a quarter in three other functionals. The main method differed from 6 less certain values, among them Ru's only two, by a factor of 2.3 on average. We found no measurement for Rh, Ir or a compound.", "host": {"formula": "NbSi2", "structure": "C40", "space group": "P6_222 (180)", "a, b and c in r²SCAN, Å": [4.793, 4.793, 6.585]}, "defects": [{"defect": "C between the sites", "the added resistivity in the dilute limit, in µΩ·cm per at.%, as a mean over directions": {"r²SCAN": 46.8, "PBEsol": 48.2, "RPBE": 46.8, "LAK": 47.2}, "the methods' range, as % of their mean": 3, "that resistivity along each axis, in r²SCAN": {"a": 58.0, "c": 24.4}, "that resistivity from the small cell, in r²SCAN": {"relaxed": 48.5}, "the relaxed defect, in r²SCAN": {"nearest atoms' distances from it, Å (and those of their sites in the perfect crystal)": ["4 Si at 2.00 (1.71)"], "largest move of a host atom, Å": 0.33, "swelling of the crystal at a fixed number of sites, Å³, from the stress": 3.3, "Bader charge, e": -2.54, "host atoms' median Bader charges, e": {"Nb": 0.9, "Si": -0.45}}, "search": {"starts": 7, "of which ended in this form": 3, "next lowest ends, in r²SCAN": [{"eV higher, in the small cell": 0.38, "nearest atoms": {"Si": 2, "Nb": 1}, "shortest distance, Å": 1.77}, {"eV higher, in the small cell": 0.84, "nearest atoms": {"Si": 4}, "shortest distance, Å": 1.99}, {"eV higher, in the small cell": 1.05, "nearest atoms": {"Si": 3, "Nb": 2}, "shortest distance, Å": 1.85}]}}, {"defect": "C in a hole 2.6 Å from a vacancy on the Nb site", "the added resistivity in the dilute limit, in µΩ·cm per at.%, as a mean over directions": {"r²SCAN": 84.9, "PBEsol": 82.9, "RPBE": 83.1, "LAK": 85.8}, "the methods' range, as % of their mean": 3, "that resistivity along each axis, in r²SCAN": {"a": 101.0, "c": 52.2}, "that resistivity from the small cell, in r²SCAN": {"relaxed": 83.5, "with the host's atoms left on their sites": 91.5}, "the relaxed defect, in r²SCAN": {"nearest atoms' distances from it, Å (and those of their sites in the perfect crystal)": ["1 Si at 1.96 (1.68)", "1 Si at 1.96 (1.69)", "1 Si at 1.98 (1.73)", "1 Si at 1.99 (1.77)"], "largest move of a host atom, Å": 0.41, "distance from the site's middle, Å": 2.64, "swelling of the crystal at a fixed number of sites, Å³, from the stress": -0.7, "Bader charge, e": -2.61, "host atoms' median Bader charges, e": {"Nb": 0.9, "Si": -0.45}}, "search": {"starts": 12, "of which ended in this form": 1, "next lowest ends, in r²SCAN": [{"eV higher, in the large cell": 0.49, "nearest atoms": {"Si": 3}, "shortest distance, Å": 1.84}, {"eV higher, in the large cell": 0.56, "nearest atoms": {"Si": 4}, "shortest distance, Å": 1.86}, {"eV higher, in the large cell": 0.7, "nearest atoms": {"Si": 4}, "shortest distance, Å": 1.9}]}}, {"defect": "C on the Si site", "the added resistivity in the dilute limit, in µΩ·cm per at.%, as a mean over directions": {"r²SCAN": 15.2, "PBEsol": 14.5, "RPBE": 14.9, "LAK": 15.5}, "the methods' range, as % of their mean": 7, "that resistivity along each axis, in r²SCAN": {"a": 18.1, "c": 9.51}, "that resistivity from the small cell, in r²SCAN": {"relaxed": 14.7, "with the host's atoms left on their sites": 6.51}, "the relaxed defect, in r²SCAN": {"nearest atoms' distances from it, Å (and those of their sites in the perfect crystal)": ["1 Si at 2.28 (2.38)", "1 Nb at 2.38 (2.52)", "1 Nb at 2.54 (2.69)", "1 Nb at 2.61 (2.66)", "1 Si at 2.66 (2.70)", "1 Nb at 2.69 (2.78)", "1 Si at 2.74 (2.71)", "1 Si at 2.78 (2.77)", "1 Nb at 2.83 (2.88)"], "largest move of a host atom, Å": 0.15, "distance from the site's middle, Å": 0.22, "swelling of the crystal at a fixed number of sites, Å³, from the stress": -7.1, "Bader charge, e": -1.24, "host atoms' median Bader charges, e": {"Nb": 0.9, "Si": -0.45}}, "search": {"starts": 7, "of which ended in this form": 7}, "doubts": ["Some of these results are doubtful; see the notes after them."], "notes_on_the_results": {"doubts": ["In r²SCAN it's only metastable, since the same atoms are 0.16 eV lower as a pair: C bound to a vacancy on the Si site. But that pair is the higher in PBEsol and RPBE."]}}], "lower pairs": [{"defect": "C bound to a vacancy on the Si site", "the added resistivity in the dilute limit, in µΩ·cm per at.%, as a mean over directions": {"r²SCAN": 44.4, "PBEsol": 43.2, "RPBE": 43.7, "LAK": 44.5}, "the methods' range, as % of their mean": 3, "its energy less that of C on the Si site, which has the same atoms, eV": {"r²SCAN": -0.16, "PBEsol": 0.21, "RPBE": 0.03}, "that resistivity along each axis, in r²SCAN": {"a": 50.5, "c": 32.3}, "that resistivity from the small cell, in r²SCAN": {"relaxed": 43.2, "with the host's atoms left on their sites": 40.0}, "the relaxed defect, in r²SCAN": {"nearest atoms' distances from it, Å (and those of their sites in the perfect crystal)": ["1 Si at 1.91 (1.72)", "1 Si at 1.92 (1.65)", "1 Si at 1.92 (1.72)"], "largest move of a host atom, Å": 0.29, "distance from the site's middle, Å": 1.77, "swelling of the crystal at a fixed number of sites, Å³, from the stress": -0.8, "Bader charge, e": -2.48, "host atoms' median Bader charges, e": {"Nb": 0.9, "Si": -0.45}}, "search": {"starts": 8, "of which ended in this form": 1, "next lowest ends, in r²SCAN": [{"eV higher, in the large cell": 0.15, "nearest atoms": {"Si": 4, "Nb": 5}, "shortest distance, Å": 2.28}]}}], "where it sits": {"about": "Each place's energy over the lowest one's, in eV, with any host atom that it replaces returned to the crystal. Vibrations are left out, and this doesn't say how much dissolves. The energies depend on the host's chemical potentials, and are given at the two outer bounds, where one of its own point defects costs nothing. A compound that forms a second phase first can stop an eV or more short of either. A functional is left out if those defects lack it, or if in it they would form by themselves. A place that is lowest at both bounds is lowest at any composition, and otherwise these don't settle it.", "at the bound that is rich in Nb": {"between the sites": {"r²SCAN": 0.62, "PBEsol": 0.57, "RPBE": 0.61}, "in a hole 2.6 Å from a vacancy on the Nb site": {"r²SCAN": 4.3, "PBEsol": 4.4, "RPBE": 4.03}, "on the Si site": {"r²SCAN": 0.16, "PBEsol": 0.0, "RPBE": 0.0}, "bound to a vacancy on the Si site": {"r²SCAN": 0.0, "PBEsol": 0.21, "RPBE": 0.03}}, "at the bound that is rich in Si": {"between the sites": {"r²SCAN": 0.86, "PBEsol": 0.54, "RPBE": 0.78}, "in a hole 2.6 Å from a vacancy on the Nb site": {"r²SCAN": 0.0, "PBEsol": 0.0, "RPBE": 0.0}, "on the Si site": {"r²SCAN": 2.67, "PBEsol": 2.15, "RPBE": 2.27}, "bound to a vacancy on the Si site": {"r²SCAN": 2.51, "PBEsol": 2.37, "RPBE": 2.3}}, "halfway between those": {"between the sites": {"r²SCAN": 0.0, "PBEsol": 0.0, "RPBE": 0.0}, "in a hole 2.6 Å from a vacancy on the Nb site": {"r²SCAN": 1.41, "PBEsol": 1.64, "RPBE": 1.32}, "on the Si site": {"r²SCAN": 0.68, "PBEsol": 0.52, "RPBE": 0.44}, "bound to a vacancy on the Si site": {"r²SCAN": 0.52, "PBEsol": 0.73, "RPBE": 0.47}}}, "series": ["The resistivity of C between the sites in conductors for wiring", "The resistivity of foreign atoms between the sites of NbSi2", "The resistivity of C in place of an atom in conductors for wiring", "The resistivity of foreign atoms on the Nb site of NbSi2", "The resistivity of foreign atoms on the Si site of NbSi2", "The resistivity of C paired with a vacancy or a displaced atom in conductors for wiring"], "structures, in r²SCAN": {"crystal": {"primitive vectors, Å": [[4.7934, 0.0, 0.0], [-2.3967, 4.1512, 0.0], [0.0, 0.0, 6.585]], "atoms, Å": ["Nb -1.1984 2.0756 1.0975", "Nb 1.1984 2.0756 5.4875", "Nb 2.3967 0 3.2925", "Si 2.3967 2.8337 3.2925", "Si -1.2557 3.4925 5.4875", "Si 1.2557 3.4925 1.0975", "Si 0 1.3176 3.2925", "Si 3.6524 0.6588 5.4875", "Si 1.141 0.6588 1.0975"], "supercell, in primitive vectors": [[3, 0, 0], [0, 3, 0], [0, 0, 3]]}, "C between the sites": {"place in the crystal, Å": [0.0, 0.0, 0.0], "nearest atoms, from there": ["C 0 0 0", "Si 1.238 0.92 1.266", "Si 1.238 -0.92 -1.266", "Si -1.238 0.92 -1.266", "Si -1.238 -0.92 1.266", "Nb -1.172 2.076 1.103", "Nb 1.172 2.076 -1.103", "Nb 1.172 -2.076 1.103", "Nb -1.172 -2.076 -1.103", "Si -0.035 1.335 3.338", "Si 0.035 1.335 -3.338", "Si 0.035 -1.335 3.338", "Si -0.035 -1.335 -3.338", "Si 3.658 0.659 -1.099", "Si 3.658 -0.659 1.099", "Si -3.658 0.659 1.099", "Si -3.658 -0.659 -1.099", "Si 1.259 3.536 1.093", "Si -1.259 3.536 -1.093", "Si -1.259 -3.536 1.093", "Si 1.259 -3.536 -1.093", "Nb 2.393 -0.02 3.301", "Nb 2.393 0.02 -3.301", "Nb -2.393 0.02 3.301", "Nb -2.393 -0.02 -3.301"]}, "C in a hole 2.6 Å from a vacancy on the Nb site": {"place of the site that lost its atom, Å": [-1.198, 2.076, 1.097], "nearest atoms, from there": ["Si -1.052 0.594 2.176", "Si 0.07 1.097 -2.241", "Si 1.131 -0.671 2.124", "Si 0.005 -1.359 -2.115", "Si -2.338 1.056 0.186", "C -1.246 2.044 -1.111", "Si 2.278 -1.402 -0.016", "Si 0.076 -2.678 0.036", "Si 2.432 1.391 0.005", "Si -2.445 -1.465 -0.009", "Si 0.027 2.91 0.154", "Nb -2.38 -0.009 -2.22", "Nb 2.408 -0.001 -2.21", "Nb 1.211 2.063 2.227", "Nb -1.206 -2.104 2.234", "Si 2.355 -2.736 -2.2", "Si 1.197 -3.41 2.209", "Si -1.223 3.408 2.229", "Si 2.456 2.723 -2.187", "Si 3.589 0.756 2.19", "Si -2.454 -2.731 -2.202", "Si -3.594 -0.784 2.207", "Si -2.434 2.975 -2.359", "Si 1.19 -0.783 -4.387", "Si 0.08 -1.422 4.391", "Si -0.064 1.42 4.404", "Si -1.208 0.756 -4.409", "Nb -0.018 4.156 -2.205", "Nb -2.367 4.149 0.009"]}, "C on the Si site": {"place in the crystal, Å": [2.397, 2.834, 3.292], "nearest atoms, from there": ["C 0.122 -0.06 0.168", "Si 1.101 0.624 2.109", "Nb 1.142 -0.727 -2.055", "Nb -1.144 -0.735 2.069", "Si -1.146 0.662 -2.197", "Si 0 2.594 -0.002", "Nb 2.363 1.274 -0.01", "Nb -2.365 1.278 0.006", "Nb 0.008 -2.742 0.01", "Si -2.426 -1.524 -0.026", "Si 2.43 -1.529 0.029", "Si 1.132 1.983 -2.189", "Si -1.139 1.985 2.192", "Si -1.27 -2.171 -2.192", "Si 1.29 -2.197 2.207", "Nb 1.2 3.383 2.184", "Nb -1.2 3.392 -2.186", "Nb -3.6 -0.755 -2.204", "Nb 3.606 -0.762 2.201", "Si 1.244 -3.485 -2.179", "Si -1.247 -3.488 2.182", "Si -3.649 0.656 2.185", "Si 3.65 0.66 -2.186", "Si 1.146 0.636 -4.36", "Si -1.145 0.64 4.364", "Nb 1.201 -0.755 4.368", "Nb -1.205 -0.758 -4.387"]}, "C bound to a vacancy on the Si site": {"place of the site that lost its atom, Å": [2.397, 2.834, 3.292], "nearest atoms, from there": ["C -0.032 1.35 1.138", "Si -1.125 0.615 -2.176", "Nb -1.205 -0.708 2.195", "Nb 1.212 -0.761 -2.246", "Nb -2.357 1.281 0.005", "Si 1.33 0.638 2.286", "Si 2.295 -1.464 -0.001", "Nb 2.379 1.335 0", "Si -2.298 -1.484 -0.029", "Si 0.126 2.752 -0.155", "Nb 0.002 -2.904 -0.013", "Si 1.146 1.916 -2.218", "Si 1.213 -2.15 2.168", "Si -1.209 -2.135 -2.186", "Si -1.378 1.969 2.366", "Nb 1.198 3.376 2.205", "Nb -1.209 3.393 -2.208", "Nb 3.601 -0.763 2.193", "Nb -3.598 -0.766 -2.2", "Si -1.264 -3.475 2.192", "Si 3.651 0.657 -2.189", "Si 1.265 -3.498 -2.202", "Si -3.671 0.646 2.194", "Si 1.134 0.641 -4.414", "Si -1.14 0.634 4.419", "Nb 1.181 -0.755 4.396", "Nb -1.2 -0.766 -4.409"]}}, "run_times": ["r²SCAN relaxation of the perfect crystal in our DFT code (9 atoms): 15 s on 8 vCPUs (AMD EPYC).", "r²SCAN relaxations from several starts, without symmetry, in our DFT code, 5 runs (72 to 73 atoms): 290 to 2,355 s each on 16 vCPUs (AMD EPYC, Intel Xeon, Intel Xeon Platinum 8488C).", "r²SCAN search for lower electronic states in our DFT code, 4 runs (72 to 73 atoms): 397 to 925 s each on 16 vCPUs (AMD EPYC, Intel Xeon 6975P-C, Intel Xeon Platinum 8488C).", "PBEsol stresses of the perfect crystal, for its volume, in our DFT code (9 atoms): 25 s on 8 vCPUs (AMD EPYC).", "PBEsol search for lower electronic states in our DFT code, 4 runs (72 to 73 atoms): 186 to 477 s each on 16 vCPUs (AMD EPYC, Intel Xeon, Intel Xeon 6975P-C).", "RPBE stresses of the perfect crystal, for its volume, in our DFT code (9 atoms): 24 s on 8 vCPUs (AMD EPYC).", "RPBE search for lower electronic states in our DFT code, 4 runs (72 to 73 atoms): 174 to 342 s each on 16 vCPUs (AMD EPYC, Intel Xeon, Intel Xeon 6975P-C, Intel Xeon Platinum 8375C).", "r²SCAN relaxation in our DFT code (244 atoms): 289 s on 16 vCPUs (AMD EPYC).", "r²SCAN residual resistivity in our DFT code, in which at least one calculation stopped for want of memory: 782 s on 16 vCPUs (Intel Xeon).", "r²SCAN residual resistivity in our DFT code (244 atoms): 31 s on one H100.", "PBEsol residual resistivity in our DFT code, 3 runs (243 to 244 atoms): 679 to 737 s each on 16 vCPUs (AMD EPYC, Intel Xeon 6975P-C).", "RPBE residual resistivity in our DFT code, 3 runs (243 to 244 atoms): 587 to 1,141 s each on 16 vCPUs (AMD EPYC, Intel Xeon).", "LAK stresses of the perfect crystal, for its volume, in our DFT code (9 atoms): 34 s on 8 vCPUs (AMD EPYC).", "LAK residual resistivity in our DFT code (244 atoms): 714 s on 16 vCPUs (Intel Xeon 6975P-C).", "r²SCAN residual resistivity in our DFT code, 10 runs (72 to 243 atoms): 87 to 1,544 s each on 16 vCPUs (AMD EPYC, Intel Xeon Platinum 8488C).", "r²SCAN single point on the perfect supercell in our DFT code, 2 runs (72 to 243 atoms): 20 to 67 s each on 16 vCPUs (AMD EPYC).", "PBEsol single point on the perfect supercell in our DFT code (243 atoms): 39 s on 16 vCPUs (AMD EPYC).", "RPBE single point on the perfect supercell in our DFT code (243 atoms): 44 s on 16 vCPUs (AMD EPYC).", "r²SCAN stresses of the perfect crystal, for its volume, in our DFT code (9 atoms): 30 s on 8 vCPUs (AMD EPYC).", "r²SCAN relaxation in our DFT code, in which at least one calculation stopped for want of memory, 6 runs: 276 to 584 s each on 16 vCPUs (Intel Xeon, Intel Xeon Platinum 8488C).", "r²SCAN relaxation in our DFT code, 6 runs (243 atoms): 32 to 37 s each on one H100.", "LAK residual resistivity in our DFT code, in which at least one calculation stopped for want of memory, 3 runs: 187 to 232 s each on 16 vCPUs (AMD EPYC, Intel Xeon).", "LAK residual resistivity in our DFT code, 3 runs (243 atoms): 38 to 39 s each on one H100.", "PBEsol residual resistivity in our DFT code, in which at least one calculation stopped for want of memory: 446 s on 16 vCPUs (Intel Xeon).", "PBEsol residual resistivity in our DFT code (243 atoms): 29 s on one H100.", "RPBE residual resistivity in our DFT code, in which at least one calculation stopped for want of memory: 369 s on 16 vCPUs (AMD EPYC).", "RPBE residual resistivity in our DFT code (243 atoms): 31 s on one H100."]}